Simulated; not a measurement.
{"formula": "C9H6BrClS", "space_group": "P2_1/c", "property": "band gap", "method": {"name": "HSE06, without phonons or spin–orbit coupling, but for the values that name the coupling", "program": "dft", "known_error": ""}, "notes": ["Coordinates of k are in the reciprocal axes of the conventional cell."], "values": {"band_gap_eV": 3.95, "gap_type": "indirect, but nearly direct", "valence_top_at": "Γ", "conduction_bottom_at": "zone-boundary point k = (0.5, 0, 0)", "least_direct_gap_eV": 3.98, "least_direct_gap_at": "Γ", "band_gap_with_spin_orbit_eV": 3.95}, "structure": {"cell": {"a": 7.187, "b": 13.255, "c": 9.301, "beta": 97.03}, "sites": [["C", "4e", 0.0241, 0.1865, 0.0185], ["C", "4e", 0.0309, 0.5283, 0.1846], ["C", "4e", 0.0471, 0.1111, 0.9112], ["C", "4e", 0.1229, 0.5906, 0.6772], ["C", "4e", 0.1314, 0.5218, 0.7911], ["C", "4e", 0.1572, 0.7193, 0.4901], ["C", "4e", 0.1767, 0.2235, 0.1246], ["C", "4e", 0.1985, 0.5083, 0.2732], ["C", "4e", 0.2107, 0.0602, 0.8858], ["H", "4e", 0.0285, 0.5827, 0.0977], ["H", "4e", 0.1296, 0.2298, 0.709], ["H", "4e", 0.2136, 0.7259, 0.921], ["H", "4e", 0.2615, 0.5071, 0.8599], ["H", "4e", 0.2695, 0.1643, 0.1715], ["H", "4e", 0.3432, 0.0744, 0.9514], ["S", "4e", 0.3053, 0.6618, 0.6244], ["Br", "4e", 0.3516, 0.1861, 0.53], ["Cl", "4e", 0.3994, 0.572, 0.2374]], "relaxed_in": "r²SCAN+rVV10", "starting_structure": "a measured one from the Crystallography Open Database"}, "ground_state": {"method": "r²SCAN+rVV10", "program": "dft", "energy_above_hull_meV_per_atom": 159, "band_gap_eV": 3.25, "magnetic_order": "none"}, "notes_on_the_results": {"notes": ["Spin–orbit coupling doesn't change the gap in r²SCAN on this structure, and so is taken not to change HSE06's.", "The remaining notes are on the crystal's structure and ground state.", "Its volume ends 6% smaller than in the measured structure from which it began. The calculation leaves out thermal and zero-point expansion."]}, "run_times": {"this_property": ["HSE06 single point with band energies (72 atoms, 6 k-points, bands at 7 k-points): 30 s on 32 vCPUs (Intel Xeon).", "r²SCAN single point, 2 runs (72 atoms): 5 s (12 k-points) and 26 s (48 k-points) on 16 vCPUs.", "r²SCAN single point with band energies, 3 runs (72 atoms, 12 k-points): from 23 s (bands at 15 k-points) to 44 s (bands at 48 k-points) on 16 vCPUs (Intel Xeon), summing to 1.7 min.", "r²SCAN+SOC single point with band energies (72 atoms, 12 k-points, with a search for the band edges over many further k-points): 40 s on 16 vCPUs (Intel Xeon).", "Together these used 62 vCPU-minutes.", "Of these, the runs added for a study of the band edges with spin–orbit coupling (methods run: r²SCAN, r²SCAN+SOC) used 46 vCPU-minutes.", "A calculation may also rest on runs that weren't added for it."]}}